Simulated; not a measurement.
{"title": "A matched pair for the selective deposition of Y₂O₃: Y(MeCp)₃, with BuSH as the inhibitor, on TiN(100) and on SiO₂", "precursor": "Y(MeCp)₃ [tris(methylcyclopentadienyl)yttrium]", "inhibitor": "BuSH [butanethiol]", "co-reactant": "H₂O [water]", "series": ["Selective deposition: each precursor, after BuSH [butanethiol], on two surfaces. The first is bare TiN(100), and the second is amorphous SiO₂ with 4.1 OH per nm²"], "method": "Plane-wave PAW DFT, on periodic slabs. Learned potentials quenched any glass and proposed the poses and paths, and r²SCAN+rVV10 refined the lowest, so it gives the structures, bond lengths and charges. The other functionals' energies are single points on those structures, with hybrids only where the slab has a gap. A lower pose or path may exist, and only a few sorts of first reaction were searched. On a layer those were up to three sorts at what is left of the surface, and one attack on the inhibitor.", "known_errors": "Such calculations failed our test of whether they predict a measured selectivity. A kinetic rule, which we fixed beforehand, turned their energies into a call of growth on one surface, on the other, or with no selectivity. It was right for 22 of 50 published cases (44%), where always saying “no selectivity” is right for 25. Of the 25 selective cases it got 6 and had 3 backwards, and it called 9 of the other 25 selective. Where all the functionals agreed it was right for 19 of 38. On 24 further cases it got 11, as does that same guess. This tests the slabs, the energies and that rule together, and says nothing of any one energy's accuracy. The simpler comparisons of rates that are given here weren't tested themselves, and neither they nor the methods' agreement should be read as a forecast of whether or where a film grows. Each surface is one small, ideal patch, which is taken to stay as it is. A rate is that of the most reactive site that was found, however scarce, so a face with few such sites can seem as reactive as one with many. Steps, grain boundaries, dirt, later reactions, the precursor's decomposition in the gas and the growth of nuclei are left out, so a ratio of first steps' rates isn't a film's selectivity. This method's transition states missed our check against measurements: r²SCAN+rVV10 put 18 of 19, mostly of small molecules on silicon and metals, lower against the gas than experiments do, and was off by 0.38 eV on average (76% of their mean size, or 3.7 decades in a rate at 250 °C), and rev-vdW-DF2 by 0.30 eV (59%). A second check judged r²SCAN+rVV10's mean errors by pass marks that we fixed beforehand. Its measurements are mostly of small molecules, and its desorptions mostly of weakly bound ones, near 200 K. The 55 free-energy barriers to desorption from metals were 22% off, mostly too high, which passes, but is no better than guessing one value for all (rev-vdW-DF2 was 30% off, mostly too low, and misses). Without Au and Ag r²SCAN+rVV10's error is 32%, which would miss. The 31 on bare oxides and graphite were 18% off, which passes (rev-vdW-DF2 was 29% off, and misses). The 20 prefactors of desorption were 1.5 decades off, mostly too high, which only just passes, but is no better than guessing one value for all. The 16 free-energy barriers to a first reaction on metals were 26% off, mostly too low, which misses (rev-vdW-DF2 was 26% off, mostly too low, and misses). The 14 free-energy barriers to a layer's decomposition on metals were 51% off, mostly too high, which misses, and is no better than guessing one value for all (rev-vdW-DF2 was 50% off, and misses). The worst was four times too high, in a perfect layer that left its fragments no free site, and 3 more layers gave no value. The 10 chances that a precursor reacts at a collision were 4.2 decades off, too high in 8, which misses, and is no better than guessing one value for all (rev-vdW-DF2 was 4.0 decades off, too high in 8, and misses). About half of those references are our estimates from the dose that saturates a face, whereas the calculation is for its best site. The 12 chances that H₂ or CH₄ reacts at a collision with a metal were 1.6 decades off, too high in 12, which passes (rev-vdW-DF2 was 1.0 decades off, too high in 10, and passes). The 43 full layers' densities were 27% off, which misses. On metals the outcome was right for 42 of 43 molecules that react on heating, and 18 of 27 that leave whole, which misses. Another 5 of its slowest cases hadn't ended. No rate was checked for a precursor of Mo, Ru or Hf, on a native oxide, or for any precursor on a layer. The SiO₂ slab isn't in its lowest form. The values here count from the slab as it was prepared, unless they say otherwise.", "definitions": "Energies are electronic ones, in eV, with no zero-point term. A binding energy, a top and a reaction energy count from the surface and the molecule apart, and are negative where they lie lower. A reaction's top is its highest saddle, or what stands in for one, and its products may lie higher still. Its barrier is that top above the whole molecule's bound state, as it's given. No barrier was searched between that state and the gas or a path's start, so the desorption barrier is taken as the binding's size. A reaction's values are those of the site where its path was followed, and its product may lie lower at another. A table of the fastest reaction's rates takes each method's own fastest at each temperature. But on a layer each reaction's way in from the gas was followed too, and gives the top where it's the harder step. A layer's loss counts from the intact layer, with any co-reactant apart. It's that of one of the better-held molecules, so a weaker one may go sooner, and the last ones later. A method that has no value for it is given r²SCAN+rVV10's in the fates. Those and the uptakes are a freshly dosed layer's, before any co-reactant. A star marks what is bound to the surface, and ·H a molecule or ligand that has taken up a hydrogen.", "rates": {"about": "Rates are by transition-state theory, from each named method's energies on r²SCAN+rVV10's structures, with a value for each temperature. The spread is the range of the methods' logarithms. rev-vdW-DF2 and optB88-vdW are close kin, so their agreement shows little. Gases are ideal, with their translation, rigid rotation, symmetry number and spin. Calculated vibrations are r²SCAN+rVV10's harmonic ones, of the whole molecule and of the surface's light atoms that it engages. A small imaginary one counts as real, and any under 50 cm⁻¹ is raised to that. Estimated vibrations come from a rule of ours, which turns a gas's rigid motions into soft vibrations and is fitted to calculated ones, so their prefactors are only typical ones. On 919 calculated states, most of them outside that fit, it misses the free energy's thermal part by 12% on average (about 13-fold in a rate at 280 °C), and by far more with bulky ligands, so it's shifted to match a like calculated state where there is one. For a bulky precursor that is bonded or reacting on an insulator's layer, that shift instead comes from fits of ours to how tightly its structure is held, made on about 4,000 calculated states. With each face left out in turn, they miss those states' thermal part by 5% on average (about threefold in a rate at 250 °C). They're less sure in the most crowded states, and at a top that is no saddle. On a conductor's layer the same fits are used, and are less sure, since they were made on insulators. They're corrected there by half of their mean miss on the clean face, for that precursor or else for others. Every site is taken to cover 0.2 nm², to match the calculated one, to ignore its neighbours and to trap each molecule that strikes it while it's empty. Desorption follows from that by detailed balance. “At once” marks a constant over kT/h, about 10¹³ s⁻¹, where this theory fails and no spread is given. A reaction's rate is how fast an unreacted site is converted for good, if that were its only reaction. A product can fall back until its by-product leaves, or until a further step uses it up, which is assumed to take a second. Only the time that a site spends unreacted is counted, so a rate can exceed that step's. A layer's group that leaves as a molecule counts as lost only once it's in the gas. An H atom that splits off an arriving molecule on a metal is assumed not to return. The rate includes the wait for a molecule, so it can't exceed the collisions, and methods that all reach that limit may still differ on the barrier. Tunnelling, other conformers and a weakly bound molecule's free gliding are left out, so the spread isn't the whole error. These are single steps on an ideal face, and not rates of growth.", "celsius": [150, 250, 350], "pressures_Pa": {"precursor": 10, "inhibitor": 100, "co-reactant": 100}}, "surfaces": {"TiN(100)": {"is": "bare TiN(100)", "work_function_eV": {"r²SCAN+rVV10": 2.79}}, "SiO₂": {"is": "amorphous SiO₂ with 4.1 OH per nm²", "note": "This is one patch of 1.5 nm² of one glass, whose sites differ from each other and from other patches'. It has strained small rings, and hollows about 5 Å deep.", "slab's_band_edges_from_the_vacuum_eV": {"r²SCAN+rVV10": {"highest_filled": -8.15, "lowest_empty": -1.93}, "HSE06-D3(BJ)": {"highest_filled": -9.09, "lowest_empty": -1.75}}}}, "precursor_on_the_clean_surfaces": {"TiN(100)": {"cell": "1.16 nm², 104 atoms before the gas, 3×3 k-points and 510 eV", "whole_molecule": {"held_by": "no bond or hydrogen bond, going by distances", "shortest_distances_Å": {"its C to the face's Ti": 2.69}, "its_most_stretched_bond": "Y–C, by 3%", "bader_charge_of_the_bound_molecule_e": -0.08, "binding_energy_eV": {"r²SCAN+rVV10": -1.13, "rev-vdW-DF2": -0.92, "optB88-vdW": -1.16, "spread": "0.24 eV (21%)"}, "vibrations": "calculated", "desorption": {"log10_prefactor_per_second_at_250_C": 18.0, "log10_rate_constant_per_second": {"r²SCAN+rVV10": [5.5, 7.9, 9.5], "rev-vdW-DF2": [8.0, 10.0, 11.2], "optB88-vdW": [5.1, 7.6, 9.2], "spread": [2.9, 2.4, 2.0]}}}, "fastest_reaction_by_r²SCAN+rVV10_at_250_C": {"equation": "Y(MeCp)₃ → C₁₈H₂₀Y* + H*, by C–H scission, on the face's metal atoms", "doubts": ["Some of these results are doubtful; see the notes after them."], "sort": "scission of one of its C–H bonds on the face's metal atoms", "lengths_at_its_top_Å": {"C–H, parting": 1.46}, "bader_charge_of_the_gas's_atoms_at_its_end_e": -1.18, "reaction_energy_eV": {"r²SCAN+rVV10": -1.3, "rev-vdW-DF2": -0.81, "optB88-vdW": -1.23, "spread": "0.49 eV (38%)"}, "vibrations": "calculated", "log10_prefactor_per_second_at_250_C": 13.1, "notes_on_the_results": {"doubts": ["By r²SCAN+rVV10 at 250 °C its H could return within a second, so its rate holds only if that H is carried off."]}}, "other_reactions": [{"equation": "Y(MeCp)₃ → Y(MeCp)₂* + MeCp*", "doubts": ["Some of these results are doubtful; see the notes after them."], "r²SCAN+rVV10": {"reaction_energy_eV": -1.44}, "notes_on_the_results": {"doubts": ["At 250 °C its product mostly falls back.", "One of its bonds parts where no saddle was located, so its saddle is that of another stage.", "On its path the molecule comes near its periodic image, so the values include that contact."]}}, {"equation": "Y(MeCp)₃ → C₁₈H₂₀Y* + H*, by C–H scission, with the H going to the face's N", "r²SCAN+rVV10": {"reaction_energy_eV": -0.34}, "notes_on_the_results": {"doubts": ["At 250 °C its product mostly falls back."]}}]}, "SiO₂": {"cell": "1.45 nm², 101 atoms before the gas, 1×1 k-points and 540 eV", "whole_molecule": {"held_by": "1 bond between its Y and the face's O", "shortest_distances_Å": {"its Y to the face's O": 2.7}, "its_most_stretched_bond": "Y–C, by 6%", "bader_charge_of_the_bound_molecule_e": 0.05, "binding_energy_eV": {"r²SCAN+rVV10": -1.41, "rev-vdW-DF2": -1.25, "optB88-vdW": -1.73, "HSE06-D3(BJ)": -1.43, "ωB97M-V": -1.54, "spread": "0.48 eV (34%)"}, "vibrations": "calculated", "desorption": {"log10_prefactor_per_second_at_250_C": 19.5, "log10_rate_constant_per_second": {"r²SCAN+rVV10": [4.1, 7.1, 9.1], "rev-vdW-DF2": [6.0, 8.6, 10.3], "optB88-vdW": [0.2, 3.9, 6.4], "HSE06-D3(BJ)": [3.9, 6.9, 8.9], "ωB97M-V": [2.6, 5.8, 8.0], "spread": [5.8, 4.7, 3.9]}}}, "fastest_reaction_by_r²SCAN+rVV10_at_250_C": {"equation": "O–H* + Y(MeCp)₃ → O–Y(MeCp)₂* + MeCpH", "sort": "exchange of its MeCp with the face's O–H", "lengths_at_its_top_Å": {"O–H, parting": 1.23, "H–C, forming": 1.4, "Y–O, forming": 2.34}, "reaction_energy_with_the_by_product_in_the_gas_eV": {"r²SCAN+rVV10": -0.75, "rev-vdW-DF2": -0.77, "optB88-vdW": -1.02, "HSE06-D3(BJ)": -0.91, "ωB97M-V": -0.79, "spread": "0.27 eV (36%)"}, "the_same_with_the_product_settled_to_a_lower_form_which_the_rates_do_not_use_eV": {"r²SCAN+rVV10": -1.3, "rev-vdW-DF2": -1.3, "optB88-vdW": -1.59, "HSE06-D3(BJ)": -1.4, "ωB97M-V": -1.37, "spread": "0.29 eV (22%)"}, "desorption_barrier_of_the_by_product_eV": {"r²SCAN+rVV10": 0.94, "rev-vdW-DF2": 0.83, "optB88-vdW": 1.04, "HSE06-D3(BJ)": 0.88, "ωB97M-V": 0.96, "spread": "0.21 eV (22%)"}, "vibrations": "calculated", "log10_prefactor_per_second_at_250_C": 12.8}}}, "inhibitor_on_the_clean_surfaces": {"TiN(100)": {"cell": "1.16 nm², 104 atoms before the gas, 3×3 k-points and 510 eV", "whole_molecule": {"held_by": "1 bond between its S and the face's Ti", "shortest_distances_Å": {"its S to the face's Ti": 2.68}, "bader_charge_of_the_bound_molecule_e": -0.04, "binding_energy_eV": {"r²SCAN+rVV10": -1.06, "rev-vdW-DF2": -0.93, "optB88-vdW": -1.07, "spread": "0.14 eV (13%)"}, "vibrations": "calculated", "desorption": {"log10_prefactor_per_second_at_250_C": 17.6, "log10_rate_constant_per_second": {"r²SCAN+rVV10": [6.0, 8.3, 9.8], "rev-vdW-DF2": [7.6, 9.6, 10.8], "optB88-vdW": [5.9, 8.2, 9.7], "spread": [1.7, 1.4, 1.1]}}}, "fastest_reaction_by_r²SCAN+rVV10_at_250_C": {"equation": "BuSH → SBu* + H*, by S–H scission, with the H going to the face's N", "doubts": ["Some of these results are doubtful; see the notes after them."], "sort": "scission of its S–H bond at the face's N", "lengths_at_its_top_Å": {"S–H, parting": 1.55, "H–N, forming": 1.45}, "bader_charge_of_the_gas's_atoms_at_its_end_e": -0.27, "vibrations": "calculated and estimated", "log10_prefactor_per_second_at_250_C": 13.4, "notes_on_the_results": {"doubts": ["By r²SCAN+rVV10 at 250 °C its H could return within a second, so its rate holds only if that H is carried off."]}}, "other_reactions": [{"equation": "BuSH → SBu* + H*, by S–H scission, on the face's metal atoms"}, {"equation": "BuSH → SH* + C₄H₉*"}]}, "SiO₂": {"cell": "1.45 nm², 101 atoms before the gas, 1×1 k-points and 540 eV", "whole_molecule": {"held_by": "2 hydrogen bonds between its S and the face's H", "shortest_distances_Å": {"its S to the face's H": 2.17}, "bader_charge_of_the_bound_molecule_e": 0.09, "binding_energy_eV": {"r²SCAN+rVV10": -0.94, "rev-vdW-DF2": -0.9, "optB88-vdW": -1.14, "HSE06-D3(BJ)": -1.03, "ωB97M-V": -0.94, "spread": "0.24 eV (26%)"}, "vibrations": "calculated", "desorption": {"log10_prefactor_per_second_at_250_C": 17.4, "log10_rate_constant_per_second": {"r²SCAN+rVV10": [7.6, 9.5, 10.8], "rev-vdW-DF2": [8.1, 9.9, 11.1], "optB88-vdW": [5.2, 7.5, 9.1], "HSE06-D3(BJ)": [6.5, 8.6, 10.0], "ωB97M-V": [7.6, 9.5, 10.8], "spread": [2.9, 2.4, 2.0]}}}, "fastest_reaction_by_r²SCAN+rVV10_at_250_C": {"equation": "OH* + BuSH → SBu* + H₂O", "sort": "condensation of its S–H with the face's O–H group", "lengths_at_its_top_Å": {"S–H, parting": 1.68, "Si–O, parting": 1.74, "H–O, forming": 1.16, "Si–S, forming": 2.47}, "desorption_barrier_of_the_by_product_eV": {"r²SCAN+rVV10": 0.2, "rev-vdW-DF2": 0.06, "optB88-vdW": 0.13, "HSE06-D3(BJ)": 0.06, "ωB97M-V": 0.17, "spread": "0.14 eV (70%)"}, "vibrations": "calculated", "log10_prefactor_per_second_at_250_C": 11.9}, "other_reactions": [{"equation": "BuSH → SBu* + H*, by S–H scission, opening one of the face's Si–O bonds", "notes_on_the_results": {"doubts": ["At 250 °C its product mostly falls back.", "A path with a saddle 0.12 eV lower was passed over, for its poorer product or its other stages."]}}]}}, "inhibitor_layers": {"TiN(100)": {"form": "a layer of C₄H₉S from BuSH, held by S–Ti bonds (BuSH → C₄H₉S* + ½ H₂)", "doubts": ["Some of these results are doubtful; see the notes after them."], "molecules_in_the_cell": 10, "molecules_per_nm2": 5.6, "height_Å": 7.6, "bonds_to_the_face": {"S–Ti": {"for_each_molecule": 1.8, "mean_Å": 2.59}}, "share_of_the_face_hidden_from_above": 1.0, "widest_opening_from_above_Å": 0.1, "widest_opening_with_one_missing_Å": 0.3, "energy_of_adding_the_first_eV": {"r²SCAN+rVV10": -1.57, "rev-vdW-DF2": -1.33, "optB88-vdW": -1.49, "spread": "0.24 eV (15%)"}, "loss_by_heat": {"equation": "C₄H₉S* → C₄H₉* + S*", "doubts": ["Like thiolates on this face pass their alkyl to a neighbour's S, over far lower tops. No such path was calculated here, so the layer may go sooner than this.", "Some of these results are doubtful; see the notes after them."], "reaction_energy_eV": {"r²SCAN+rVV10": 2.25, "rev-vdW-DF2": 2.47, "optB88-vdW": 2.38, "spread": "0.22 eV (10%)"}, "vibrations": "calculated and estimated", "notes_on_the_results": {"doubts": ["By r²SCAN+rVV10 at 250 °C its product mostly falls back, so its rate of crossing is an upper limit on its decomposing by this path.", "A stretch of its way has no located saddle, and a higher one may lie there.", "In C₄H₉S* → C₄H₉* + S* nothing was followed to the gas. Its products lie where the path ended, which may be far above their lowest places. So the molecule may decompose nearly as fast as it crosses that top.", "The layer is crowded, in that its weakest molecule gains up to 0.6 eV less than a lone one in r²SCAN+rVV10. Any one molecule's loss can relieve that, so a fast loss may only thin the layer."]}}, "loss_by_H₂O": {"equation": "C₄H₉S* + H₂O → BuSH + OH*", "doubts": ["Some of these results are doubtful; see the notes after them."], "reaction_energy_with_the_by_product_in_the_gas_eV": {"r²SCAN+rVV10": 0.36, "rev-vdW-DF2": 0.4, "optB88-vdW": 0.53, "spread": "0.17 eV (47%)"}, "vibrations": "calculated", "log10_rate_per_molecule_per_second": {"r²SCAN+rVV10": [4.9], "rev-vdW-DF2": [4.6, 4.9, 4.6], "optB88-vdW": [3.1, 4.0, 4.5]}, "notes_on_the_results": {"doubts": ["This is of H₂O's binding. The face has rearranged under the bound molecule, in that 1 of its Ti–S bonds parted. The binding includes that, and no barrier to it was searched for.", "The layer is crowded, in that its weakest molecule gains up to 0.6 eV less than a lone one in r²SCAN+rVV10. Any one molecule's loss can relieve that, so a fast loss may only thin the layer."]}}, "notes_on_the_results": {"doubts": ["The program warned of the cell with 8 molecules (density in vacuum).", "The program warned of the cell with 10 molecules (density in vacuum).", "The program warned of the cell with 11 molecules (density in vacuum)."]}}, "SiO₂": {"form": "a layer of C₄H₉S from BuSH, held by S–Si bonds, in place of some of the face's OH (BuSH + OH* → C₄H₉S* + H₂O)", "molecules_in_the_cell": 5, "molecules_per_nm2": 3.4, "height_Å": 3.5, "bonds_to_the_face": {"S–Si": {"for_each_molecule": 1.0, "mean_Å": 2.11}}, "share_of_the_face_hidden_from_above": 0.94, "widest_opening_from_above_Å": 1.6, "widest_opening_with_one_missing_Å": 2.4, "face's_protons_left_in_the_cell": {"O–H": 1}, "energy_of_adding_the_first_eV": {"r²SCAN+rVV10": 0.24, "rev-vdW-DF2": 0.19, "optB88-vdW": 0.06, "HSE06-D3(BJ)": 0.06, "ωB97M-V": 0.2, "spread": "0.18 eV (75%)"}, "notes_on_the_results": {"doubts": ["By r²SCAN+rVV10 this form wouldn't be taken up in 100 s at 100 Pa and then stay for a second, between 100 and 300 °C, so the layer may not form.", "At 200 °C, with the inhibitor at 100 Pa and what it gives off at 0.1 Pa, this layer's free energy is about 1.7 eV a cell above that of the clean face, by r²SCAN+rVV10 and a lone molecule's thermal terms. So it would fill only with more of the inhibitor, or less of that gas."]}}}, "precursor_on_a_full_layer": {"TiN(100)": {"cell": "1.78 nm², with 300 atoms in the slab and its layer, 2×2 k-points and a cutoff of 510 eV", "not_searched": ["The clean face's reaction Y(MeCp)₃ → C₁₈H₂₀Y* + H*, by C–H scission, with the H going to the face's N wasn't searched here."], "whole_molecule": {"held_by": "no bond or hydrogen bond, going by distances", "shortest_distances_Å": {"its Y to an inhibitor's H": 2.78}, "height_of_its_Y_above_the_undisturbed_layer's_highest_heavy_atom_Å": 3.5, "bader_charge_of_the_bound_molecule_e": 0.01, "binding_energy_eV": {"r²SCAN+rVV10": -0.58, "rev-vdW-DF2": -0.48, "optB88-vdW": -0.76, "spread": "0.28 eV (48%)"}, "vibrations": "estimated", "desorption": {"log10_rate_constant_per_second": {"r²SCAN+rVV10": [12.7, "at once", "at once"], "rev-vdW-DF2": ["at once", "at once", "at once"], "optB88-vdW": [10.5, 12.0, 13.0]}}}, "notes_on_the_results": {"doubts": ["The search met a form of the layer that lies 0.61 eV below the one that it was given, and its energies count from that."]}}, "SiO₂": "It wasn't calculated, since this layer isn't shown to stay at any of these temperatures, by any of the methods."}, "precursor_on_a_layer_with_one_molecule_missing": {"TiN(100)": {"cell": "1.78 nm², with 286 atoms in the slab and its layer, 2×2 k-points and a cutoff of 510 eV", "not_searched": ["The clean face's reaction Y(MeCp)₃ → C₁₈H₂₀Y* + H*, by C–H scission, with the H going to the face's N wasn't searched here.", "The products of scission of one of its C–H bonds on the face's metal atoms didn't keep their bonds as DFT relaxed them."], "whole_molecule": {"held_by": "no bond or hydrogen bond, going by distances", "shortest_distances_Å": {"its H to an inhibitor's H": 2.24}, "height_of_its_Y_above_the_undisturbed_layer's_highest_heavy_atom_Å": 3.8, "bader_charge_of_the_bound_molecule_e": 0.01, "binding_energy_eV": {"r²SCAN+rVV10": -0.66, "rev-vdW-DF2": -0.57, "optB88-vdW": -0.9, "spread": "0.33 eV (50%)"}, "vibrations": "estimated", "desorption": {"log10_prefactor_per_second_at_250_C": 18.2, "log10_rate_constant_per_second": {"r²SCAN+rVV10": [11.7, 12.9, "at once"], "rev-vdW-DF2": [12.7, "at once", "at once"], "optB88-vdW": [8.9, 10.7, 11.9], "spread": [3.8, null, null]}}}, "notes_on_the_results": {"doubts": ["The search met a form of the layer that lies 0.19 eV below the one that it was given, and its energies count from that."]}}, "SiO₂": "It wasn't calculated, since this layer isn't shown to stay at any of these temperatures, by any of the methods."}, "comparison": {"about": "These are calculated steps on ideal slabs, and no forecast of whether or where a film grows, even where the methods agree. A rule that we built on such steps called 22 of 50 published cases of selective deposition rightly (44%), where always saying “no selectivity” gets 25. What follows comes from the same states as the rates above. The precursor's uptake is how often an empty site gains it for at least a second. Where the bound molecule stays that long, every collision is assumed to count, less any that a calculated saddle before that state turns back. Otherwise it's the collisions times the chance of its likeliest reaction that leaves its central atom there. It has a range where a product can fall back or carry that atom off, or where the whole molecule, if it ignored its neighbours, would fill most sites but leaves within a second, as the further step that uses that state up takes a second or no time. Where r²SCAN+rVV10 has a by-product leave within that second, its calculated exit is the further step, and gives no range. By our own criterion the inhibitor stays where a lone molecule takes the layer's form within 100 s at 100 Pa, and then can't return to the gas within a second. A form that loses an H to a metal, or an acidic one to a bare metallic nitride's N or a metal's adsorbed O (whose hop to the metal is assumed), stays instead unless it's over 0.2 eV uphill in free energy, with that H adsorbed or gone as H₂ at 0.1 Pa, and always where we lack the H's energy. The layer is then taken to be complete, unless heat removes one of its molecules, or takes one over the top of a scission on a metal (other than a β hydrogen's), within a second, which may only thin it, and the precursor then has no rate. Nor has it where a form that wouldn't last crosses such a top, or loses one of two fragments other than H, sooner than it returns to the gas. Otherwise, where no form stays the surface is taken to be clean, though a few molecules may still break there, and where only another form does, whose layer wasn't calculated, the precursor has no rate. A layer is full by our own cut-off on what a further molecule gains, and a missing molecule's site is as it was before the inhibitor came. Further bonds, cross-links and reactions of a molecule's leftover ligands are left out, and only a few sorts of loss were searched. A form that has given off a by-product is assumed not to return, though on a hydroxylated oxide it might, by taking a neighbouring OH's proton.", "the_inhibitor's_fate": {"TiN(100)": {"note": "These leave out a possible way of decomposing, which wasn't searched.", "r²SCAN+rVV10": ["stays", "stays", "stays"], "rev-vdW-DF2": ["stays", "stays", "stays"], "optB88-vdW": ["stays", "stays", "stays"]}, "SiO₂": {"r²SCAN+rVV10": ["reacts too slowly to stay", "reacts too slowly to stay", "reacts too slowly to stay"], "rev-vdW-DF2": ["reacts too slowly to stay", "reacts too slowly to stay", "reacts too slowly to stay"], "optB88-vdW": ["reacts too slowly to stay", "reacts too slowly to stay", "reacts too slowly to stay"], "HSE06-D3(BJ)": ["reacts too slowly to stay", "reacts too slowly to stay", "reacts too slowly to stay"], "ωB97M-V": ["reacts too slowly to stay", "reacts too slowly to stay", "reacts too slowly to stay"]}}, "log10_of_the_precursor's_uptake_on_TiN(100)_over_that_on_SiO₂": {"without the inhibitor": {"r²SCAN+rVV10": ["-2.7 to -0.1", "-3.5 to -0.9", "-3.5 to -1.6"], "rev-vdW-DF2": ["-6.9 to -2.6", "-6.5 to -3.2", "-5.6 to -3.1"], "optB88-vdW": ["-3.2 to 0.0", "-3.5 to -0.4", "-3.7 to -1.1"], "spread": [4.2, 3.0, 2.1]}}, "at_250_C": {"the inhibitor": "By r²SCAN+rVV10, on TiN(100) the inhibitor stays, and on SiO₂ it reacts too slowly to stay. On TiN(100) the layer's form lasts only if the H that it loses is carried off. On TiN(100) H₂O removes a better-held molecule of the layer in about 10^-5 s (C₄H₉S* + H₂O → BuSH + OH*, +0.4 eV), which may only thin it, as it's crowded. What that leaves can differ from the calculated gap. On TiN(100) the layer may decompose far sooner than calculated, by a scission that wasn't searched.", "without the inhibitor": "By r²SCAN+rVV10, on TiN(100) the precursor is taken up by reacting (Y(MeCp)₃ → C₁₈H₂₀Y* + H*, by C–H scission, on the face's metal atoms), at about 10^1 s⁻¹, or at about 10^3 s⁻¹ if the product of another path (Y(MeCp)₃ → Y(MeCp)₂* + MeCp*), which can fall back, is used up at once. On TiN(100) that holds only if the H that it loses doesn't return. On SiO₂ the precursor is taken up by reacting (O–H* + Y(MeCp)₃ → O–Y(MeCp)₂* + MeCpH), at about 10^4 s⁻¹. Its calculated uptake is left undecided between the two by r²SCAN+rVV10 and optB88-vdW, but at least tenfold faster on SiO₂ by rev-vdW-DF2. It's over 1 s⁻¹ on both by r²SCAN+rVV10 and optB88-vdW."}}, "run_times": {"about": "Measured hours of all the calculations that this pair draws on, most of which other records share. A card is a GPU.", "programs": ["dft", "dft", "PET-MAD-S 1.6.0", "simple-dftd3 1.7"], "r²SCAN+rVV10": {"core_hours": 2857.94}, "rev-vdW-DF2": {"core_hours": 183.08}, "optB88-vdW": {"core_hours": 227.56}, "HSE06-D3(BJ)": {"core_hours": 7.79, "card_hours": 0.09}, "ωB97M-V": {"core_hours": 36.74, "card_hours": 0.15}, "searches, and other runs": {"core_hours": 1231.47, "card_hours": 0.21}}}